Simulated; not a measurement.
{"material": "amorphous SiO₂/largely crystalline HfO₂ with an oxide layer of 75% Gd and 25% Li", "family": "dipole layers between amorphous silica and largely crystalline hafnia", "design": {"dopant": "Gd", "codopant": "Li", "share": 25}, "added_cations_1e14_per_cm2": {"Gd": 5.44, "Li": 1.81}, "method": "Learned potentials made this structure. NEP89 quenched the two films, and PET-MAD relaxed them, and then, with every mass set to 25 u, melted the middle of the stack at 5000 K, held it at 3200 K for 4.5 ps, cooled it to 1400 K in 9 ps and then to 100 K, and relaxed it. r²SCAN in VASP at 420 eV (PAW, Γ point, dipole correction) then relaxed it for up to 12 steps, towards 0.12 eV/Å. Atoms tagged 0 stayed where the potentials put them, and those tagged 2 moved as one body. A threshold shift is the vacuum step of a blank, which is the same stack with a layer of HfO₂, less this stack's. The learned potential is poor for open 4f shells, so it melted Y in place of Gd, and only the DFT relaxation tells the two apart. There Gd is trivalent, with its 4f electrons held in the core, so their levels are left out of the gap. Our DFT code has no PAW file of Eu, Gd or Yb with 4f in the core, so VASP calculated these cells. The undoped ones are our DFT code's.", "check_against_measurements": "This method missed its check: for six elements, differences between mean shifts were 0.32 V off, where 0.25 was allowed and predicting no change gives 0.44. That supports a large change's direction, and not its size. The other quantities are unchecked. Measured with Gd alone, in other stacks: about −0.35 V from a cap of unknown dose, though +0.11 V without the gate's silicon overlayer (Caraveo-Frescas et al., Applied Physics Letters, 2012). No measured shift was compared for Li.", "limits": "There is no silicon channel, gate metal or fixed charge, and the layer was put at the interface by hand. The potentials have no explicit long-range electrostatics. PET-MAD's energies favour large dipoles more than r²SCAN's do, so it probably exaggerates differences between layers. The slab's free faces can set its gap. The melt's height is fixed by an assumed volume for each oxide, which the added thickness mostly repeats.", "note": "This is one small glass. Its step scatters from glass to glass by 0.6 to 1.2 V, depending on the layer, so only the mean of many is a prediction. A state's shares are of its weight inside VASP's PAW spheres, and another division would give other shares.", "zero_of_the_shifts": "The blank only adds HfO₂ to HfO₂, which should shift nothing, yet its vacuum step lies 0.26 ± 0.05 V from that of the stack with no layer, for an unknown cause. So the zero of these shifts is unsure by about that much, and those from the blank were mostly more negative than the measured ones.", "threshold_shift_of_all_cells_V": {"mean": -0.629, "standard_error": 0.085, "cells": 126, "mean_from_the_stack_with_no_layer": -0.366}, "r2SCAN": {"vacuum_step_hafnia_less_silica_eV": -1.604, "slab_gap_eV": 3.737, "highest_filled_state_shares": {"O": 0.94, "Si": 0.0, "Hf": 0.03, "Gd": 0.03, "Li": 0.0}, "lowest_empty_state_shares": {"O": 0.15, "Si": 0.0, "Hf": 0.85, "Gd": 0.0, "Li": 0.0}, "threshold_shift_V": 0.033, "largest_force_left_eV_per_angstrom": 0.102, "dopants": {"Gd": {"effective_coordination_number": 5.13, "oxygen_bond_angstrom": 2.278, "share_of_its_oxygens_on_Si": 0.55, "share_of_its_oxygens_on_Hf": 0.5}, "Li": {"effective_coordination_number": 2.89, "oxygen_bond_angstrom": 1.977, "share_of_its_oxygens_on_Si": 0.67, "share_of_its_oxygens_on_Hf": 0.33}}, "Si_O_Si_bridges": 41, "oxygens_on_one_Si": 14, "O_O_bonds": 0}, "structure_from_the_learned_potentials": {"cell_angstrom": [10.5, 10.5, 29.0], "elements": "O Si Si O O Si Si O O Si O O O O O O Si Si O O O O O Si O O O O O Si O O Si Si Si O O O O O Si O Si O O Si O Si O O O O O O Si Si Si O Si O Si O O O O O Si Si Si O O O O O O O Hf O O Hf Hf O Hf O Hf O O Hf O O O Hf O O Hf O Hf O O Hf O O O O Hf O O O Hf Hf O O O Hf O Hf O Hf O O O Hf O Hf O Hf O O O Hf O O Hf O O Hf O Hf O O O Hf O O Gd Gd Gd Gd O O O Li Gd O O O O Li Gd O O O", "tags": "011101101001001000001100111100000101100011010011010001100011010011011000122121121211212112122221111211222212211222212111211221121211122122112122111111111111111111", "positions_angstrom": [[3.617, 1.126, 7.477], [7.186, 0.292, 11.579], [5.938, 2.238, 11.719], [1.083, 2.638, 11.592], [2.63, 7.328, 5.651], [8.897, 5.456, 12.62], [2.142, 1.397, 11.415], [6.095, 4.151, 5.888], [10.042, 6.457, 13.274], [1.507, 3.139, 6.273], [9.418, 0.23, 6.104], [1.617, 8.105, 9.941], [2.141, 4.634, 6.034], [0.182, 6.115, 6.096], [6.054, 2.962, 10.278], [10.441, 2.784, 5.941], [6.279, 2.517, 6.078], [1.749, 6.162, 6.427], [7.219, 9.412, 6.956], [8.988, 1.961, 8.027], [1.492, 10.443, 11.004], [7.796, 9.56, 12.373], [2.459, 2.173, 5.377], [8.832, 9.543, 7.057], [5.544, 0.632, 11.629], [3.845, 9.084, 10.41], [8.716, 6.011, 11.097], [2.258, 8.36, 12.498], [9.32, 8.074, 6.661], [2.61, 7.685, 8.746], [4.846, 8.746, 6.418], [6.202, 2.205, 7.677], [6.778, 5.261, 6.878], [7.351, 7.349, 16.219], [9.443, 6.507, 7.032], [9.643, 1.541, 10.511], [7.501, 0.399, 9.976], [1.699, 2.822, 7.868], [9.465, 6.393, 8.664], [7.808, 2.2, 5.626], [10.089, 3.008, 11.074], [5.561, 7.37, 11.415], [3.26, 8.761, 6.194], [9.815, 3.991, 9.82], [5.09, 1.649, 5.361], [9.194, 1.832, 6.403], [2.962, 1.796, 10.043], [2.319, 9.055, 11.039], [9.324, 9.931, 8.556], [7.465, 1.838, 12.233], [3.969, 6.852, 9.06], [2.619, 8.9, 7.672], [6.53, 4.688, 8.378], [6.685, 2.623, 19.992], [4.113, 4.478, 12.831], [3.077, 2.262, 8.504], [6.088, 8.315, 7.324], [6.265, 6.781, 6.833], [9.905, 5.624, 10.026], [5.106, 3.186, 12.695], [3.602, 1.123, 5.846], [2.728, 4.1, 13.624], [8.343, 5.433, 6.534], [1.749, 6.509, 8.034], [5.868, 6.652, 15.957], [9.489, 3.86, 12.42], [5.746, 3.326, 8.755], [8.878, 0.856, 9.25], [4.922, 7.868, 10.071], [5.972, 8.356, 8.956], [3.092, 10.142, 5.344], [4.138, 3.494, 8.604], [3.152, 0.462, 16.317], [0.228, 7.885, 21.633], [0.277, 9.637, 23.588], [7.211, 8.258, 17.534], [1.643, 9.635, 22.113], [0.53, 4.206, 15.299], [4.206, 8.288, 18.162], [6.892, 2.628, 22.131], [7.747, 7.951, 19.359], [5.48, 0.883, 21.643], [5.9, 4.431, 19.379], [1.521, 2.88, 19.954], [9.483, 4.379, 23.223], [8.417, 3.368, 15.627], [8.335, 9.632, 23.653], [0.897, 7.391, 18.638], [8.573, 0.923, 19.005], [8.003, 4.378, 21.844], [6.707, 4.148, 17.612], [6.892, 6.129, 22.131], [3.078, 9.633, 23.647], [8.337, 6.132, 23.653], [1.642, 2.634, 22.11], [2.113, 8.849, 19.723], [3.848, 7.558, 19.949], [2.886, 1.093, 12.789], [2.283, 3.163, 17.26], [6.895, 9.63, 22.126], [9.624, 8.013, 19.017], [6.695, 9.541, 20.025], [5.522, 2.628, 23.603], [5.476, 4.378, 21.645], [1.641, 6.135, 22.112], [2.758, 7.885, 21.829], [2.015, 6.285, 19.959], [8.006, 7.88, 21.839], [9.482, 7.881, 23.223], [2.552, 4.387, 18.913], [3.327, 5.537, 17.219], [5.477, 7.874, 21.644], [8.336, 2.628, 23.656], [9.484, 0.882, 23.222], [5.522, 6.127, 23.604], [3.7, 7.321, 16.263], [0.226, 4.384, 21.631], [2.606, 9.98, 18.037], [4.279, 3.27, 18.878], [6.999, 6.187, 19.941], [0.279, 2.634, 23.588], [9.769, 4.624, 16.711], [3.973, 0.565, 19.028], [4.225, 4.382, 23.225], [5.521, 9.631, 23.594], [2.532, 4.451, 15.604], [4.226, 8.515, 14.726], [2.76, 0.883, 21.827], [4.929, 5.494, 13.807], [4.225, 7.881, 23.225], [4.323, 5.71, 19.615], [1.885, 8.249, 17.066], [10.388, 1.648, 19.368], [2.756, 4.387, 21.829], [0.278, 6.132, 23.589], [5.884, 0.808, 19.488], [0.231, 0.888, 21.631], [4.226, 0.881, 23.223], [7.669, 8.187, 14.875], [0.658, 5.542, 17.912], [8.008, 0.881, 21.836], [4.065, 2.092, 17.124], [3.079, 2.634, 23.64], [3.079, 6.135, 23.644], [5.866, 7.477, 13.507], [6.448, 4.537, 15.289], [1.739, 6.139, 12.723], [2.522, 10.016, 14.217], [0.85, 5.766, 10.726], [8.44, 6.147, 16.429], [3.515, 5.217, 11.548], [2.693, 5.157, 9.906], [7.859, 2.242, 17.439], [7.567, 5.528, 13.513], [5.938, 1.248, 17.516], [0.427, 9.778, 14.351], [9.768, 3.14, 18.098], [9.763, 3.142, 14.223], [9.412, 8.652, 13.597], [2.415, 6.4, 14.981], [0.912, 0.417, 18.344], [4.491, 3.363, 15.697]]}, "structure_after_r2SCAN": {"cell_angstrom": [10.5, 10.5, 29.0], "elements": "O Si Si O O Si Si O O Si O O O O O O Si Si O O O O O Si O O O O O Si O O Si Si Si O O O O O Si O Si O O Si O Si O O O O O O Si Si Si O Si O Si O O O O O Si Si Si O O O O O O O Hf O O Hf Hf O Hf O Hf O O Hf O O O Hf O O Hf O Hf O O Hf O O O O Hf O O O Hf Hf O O O Hf O Hf O Hf O O O Hf O Hf O Hf O O O Hf O O Hf O O Hf O Hf O O O Hf O O Gd Gd Gd Gd O O O Li Gd O O O O Li Gd O O O", "tags": "011101101001001000001100111100000101100011010011010001100011010011011000122121121211212112122221111211222212211222212111211221121211122122112122111111111111111111", "positions_angstrom": [[3.617, 1.126, 7.477], [7.161, 0.236, 11.56], [5.99, 2.226, 11.714], [1.088, 2.62, 11.591], [2.63, 7.328, 5.651], [8.949, 5.44, 12.595], [2.164, 1.397, 11.415], [6.095, 4.151, 5.888], [10.11, 6.403, 13.264], [1.507, 3.139, 6.273], [9.418, 0.23, 6.104], [1.614, 8.118, 9.936], [2.141, 4.634, 6.034], [0.182, 6.115, 6.096], [6.078, 2.942, 10.271], [10.441, 2.784, 5.941], [6.279, 2.517, 6.078], [1.749, 6.162, 6.427], [7.219, 9.412, 6.956], [8.988, 1.961, 8.027], [1.504, 10.441, 11.028], [7.708, 9.478, 12.365], [2.459, 2.173, 5.377], [8.832, 9.543, 7.057], [5.536, 0.636, 11.612], [3.854, 9.057, 10.448], [8.785, 6.015, 11.081], [2.212, 8.343, 12.503], [9.32, 8.074, 6.661], [2.61, 7.685, 8.746], [4.846, 8.746, 6.418], [6.202, 2.205, 7.677], [6.778, 5.261, 6.878], [7.492, 7.303, 16.175], [9.443, 6.507, 7.032], [9.652, 1.526, 10.499], [7.506, 0.365, 9.97], [1.699, 2.822, 7.868], [9.465, 6.393, 8.664], [7.808, 2.2, 5.626], [10.106, 2.996, 11.043], [5.58, 7.31, 11.381], [3.26, 8.761, 6.194], [9.834, 3.976, 9.788], [5.09, 1.649, 5.361], [9.194, 1.832, 6.403], [2.964, 1.783, 10.034], [2.319, 9.045, 11.05], [9.324, 9.931, 8.556], [7.503, 1.764, 12.224], [3.969, 6.852, 9.06], [2.619, 8.9, 7.672], [6.53, 4.688, 8.378], [6.778, 2.547, 19.914], [4.211, 4.48, 12.794], [3.077, 2.262, 8.504], [6.088, 8.315, 7.324], [6.265, 6.781, 6.833], [9.951, 5.608, 9.996], [5.258, 3.219, 12.727], [3.602, 1.123, 5.846], [2.832, 4.064, 13.576], [8.343, 5.433, 6.534], [1.749, 6.509, 8.034], [6.001, 6.635, 15.888], [9.507, 3.845, 12.383], [5.746, 3.326, 8.755], [8.874, 0.851, 9.242], [4.931, 7.847, 10.067], [5.972, 8.356, 8.956], [3.092, 10.142, 5.344], [4.138, 3.494, 8.604], [3.242, 0.424, 16.282], [0.321, 7.798, 21.516], [0.37, 9.55, 23.471], [7.331, 8.182, 17.508], [1.736, 9.548, 21.996], [0.659, 4.14, 15.221], [4.303, 8.208, 18.095], [6.984, 2.541, 22.015], [7.881, 7.857, 19.314], [5.573, 0.796, 21.526], [6.026, 4.341, 19.267], [1.629, 2.81, 19.858], [9.576, 4.292, 23.107], [8.568, 3.348, 15.474], [8.428, 9.546, 23.536], [1.022, 7.309, 18.512], [8.698, 0.857, 18.904], [8.096, 4.291, 21.728], [6.839, 4.009, 17.517], [6.984, 6.042, 22.014], [3.171, 9.546, 23.531], [8.43, 6.045, 23.536], [1.735, 2.547, 21.994], [2.201, 8.772, 19.632], [3.946, 7.465, 19.856], [2.946, 1.113, 12.771], [2.401, 3.111, 17.196], [6.988, 9.543, 22.01], [9.743, 7.857, 18.916], [6.827, 9.469, 19.93], [5.614, 2.541, 23.487], [5.569, 4.291, 21.528], [1.734, 6.048, 21.996], [2.85, 7.798, 21.712], [2.122, 6.205, 19.847], [8.099, 7.793, 21.723], [9.574, 7.794, 23.106], [2.684, 4.322, 18.833], [3.48, 5.476, 17.156], [5.57, 7.787, 21.528], [8.429, 2.541, 23.54], [9.576, 0.795, 23.105], [5.615, 6.04, 23.487], [3.814, 7.263, 16.189], [0.319, 4.297, 21.515], [2.718, 9.922, 17.979], [4.393, 3.206, 18.796], [7.122, 6.089, 19.844], [0.372, 2.547, 23.472], [9.874, 4.558, 16.611], [4.106, 0.483, 18.946], [4.317, 4.295, 23.109], [5.614, 9.544, 23.478], [2.64, 4.403, 15.553], [4.291, 8.479, 14.682], [2.853, 0.796, 21.71], [4.959, 5.533, 13.784], [4.318, 7.794, 23.109], [4.454, 5.633, 19.544], [2.017, 8.209, 16.973], [10.498, 1.61, 19.251], [2.849, 4.3, 21.712], [0.37, 6.045, 23.473], [6.02, 0.739, 19.387], [0.324, 0.801, 21.514], [4.319, 0.794, 23.107], [7.84, 8.183, 14.863], [0.805, 5.475, 17.765], [8.101, 0.794, 21.72], [4.171, 2.041, 17.063], [3.172, 2.547, 23.523], [3.172, 6.048, 23.528], [5.996, 7.521, 13.463], [6.528, 4.486, 15.208], [1.808, 6.082, 12.702], [2.552, 10.026, 14.225], [0.911, 5.732, 10.666], [8.556, 6.084, 16.376], [3.608, 5.159, 11.482], [2.793, 5.146, 9.83], [8.022, 2.043, 17.187], [7.606, 5.551, 13.454], [6.034, 1.198, 17.436], [0.423, 9.858, 14.348], [9.871, 3.072, 17.972], [9.94, 3.089, 14.142], [9.514, 8.64, 13.487], [2.495, 6.345, 14.957], [1.03, 0.366, 18.26], [4.568, 3.301, 15.631]]}, "run_times": ["melt and quench of 2 cells with the learned potential PET-MAD, 64 runs (162 atoms): 2,185 to 7,418 s each on 4 vCPUs (AMD EPYC, Intel Xeon).", "r²SCAN relaxation in VASP, 126 runs (162 atoms): 1,263 to 5,955 s each on 16 vCPUs (AMD EPYC, Intel Xeon).", "HSE06 single point in VASP, 4 runs (162 atoms): 1,555 to 2,656 s each on 16 vCPUs (AMD EPYC)."]}